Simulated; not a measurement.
{"material": "IrSn₂ on InGaAs₂(110)", "family": "metallic compounds on III–V and II–VI semiconductors", "design": {"semiconductor": "InGaAs2", "face": "(110)", "contact": "IrSn2"}, "name": "IrSn₂ on InGaAs₂(110)", "semiconductor": "InGaAs2", "semiconductor_face": "(110)", "contact": "IrSn2", "contact_structure": "relaxed from COD 9009019", "contact_space_group": "Fm-3m", "spin": "none, so any magnetic order is left out", "terminating_element": null, "segregated_element": null, "method": "Periodic cells of alternating semiconductor and contact, each with two interfaces and its own orientation of the contact, which takes the strain. The learned potential PET-MAD chose each cell's endings and arrangement. Our DFT code then relaxed all but the semiconductor's middle in r²SCAN (PAW, 480 eV). A barrier joins r²SCAN's Fermi level to the bulk's HSE06 band edges through the electrostatic potential in that middle, with spin–orbit coupling in the valence edge. It and the interface energy are means of the cell's two interfaces. The interface energy is against the bulk semiconductor and the strained contact, whose strain energy is the learned potential's, at the chemical potentials given, which are in the middle of any range that is left free, and against the pure element for any added atoms. That with no reservoir has each cell at the potentials that favour it least, of those that the two crystals allow with the difference between the two mixed elements held as given. A relaxation has settled once its forces are under 0.12 eV/Å and the next step promises under 0.03 eV, or once they are under 0.35 eV/Å and two steps have gained under 0.03 eV.", "check_against_measurements": {"summary": "This method failed its comparison with measurements on such contacts. Against 47 published barriers of cleanly laid contacts on III–V crystals, nearly all pure metals and two on an antimony-covered face, it was 0.30 eV off (root mean square), and 0.19 eV too low on average. The difference between two contacts on one crystal was 0.22 eV off, which is worse than the 0.17 eV of predicting none, though the difference between two semiconductors under one metal did beat that. These compounds, the ordered alloys and interface energies are unchecked. So these values are this method's, and aren't known to be a real contact's.", "properties": {}}, "notes": ["with one cell, the barrier is that of the arrangement found, and another search could give a different one", "arsenic's chemical potential is against its layers as r²SCAN relaxed them, which lie much further apart than in grey arsenic", "every interface is clean and at 0 K; the search lets the outer 3 to 4 Å of each crystal mix, which for a reactive metal can take up most or all of the contact, as that may be only 11 Å thick", "the search is short and can miss the lowest arrangement, and the barriers have no image lowering or band bending", "the k-mesh is shifted to leave out the zone's centre, so states at a band's very edge aren't sampled; a negative barrier means that the Fermi level lies in the band, and its size is rough", "VASP supplied the band edges' small steps from the k-mesh to the true extrema, and the spin–orbit shift", "the two mixed elements' chemical potentials differ as the energies of formation of InAs and GaAs do, or as nearly as the contact allows", "InGaAs₂ is an ordered crystal, which stands for the alloy with equal parts"], "caution": "Some of these results are doubtful; see the notes after them.", "electron_barrier_eV": 0.16, "hole_barrier_eV": 0.35, "hse06_band_gap_eV": 0.52, "interface_energy_J_per_m2": 0.78, "interface_energy_with_no_reservoir_J_per_m2": 0.99, "values_are": "means over the cells", "cells_without_a_result": 0, "barrier_standard_error_eV": 0.14, "barrier_standard_error_is": "from the 0.14 eV by which such a contact's cells usually scatter", "chemical_potentials_against_the_elements_eV": {"In": -0.36, "Ga": -0.49, "As": -0.36, "Ir": -0.57, "Sn": -0.29}, "cells": [{"contact_face": "(111)", "contact_strains_percent": [6.6, 5.2], "area_angstrom2": 98.4, "formula": "As52Ga24In28Ir15Sn39", "electron_barrier_eV": 0.16, "hole_barrier_eV": 0.35, "interface_energy_J_per_m2": 0.78, "k_mesh": [4, 2, 1], "largest_force_eV_per_angstrom": 0.059, "relaxation_settled": true, "thickest_mixed_layer_angstrom": 0.0, "contact_atoms": 54, "contact_atoms_over_3.6_angstrom_from_the_semiconductors": 40, "structure_from_the_learned_potential": {"lattice_angstrom": [[-8.308, 0.0, 0.0], [-4.154, -11.84, 0.0], [-1.813, -2.094, 40.704]], "species": ["Ir", "Ir", "Ir", "Ir", "Ir", "Sn", "Sn", "Sn", "Sn", "Sn", "Sn", "Sn", "Sn", "Sn", "Sn", "In", "In", "As", "As", "As", "In", "In", "As", "As", "Ga", "As", "As", "Ga", "Ga", "Ga", "As", "As", "As", "As", "As", "In", "In", "In", "In", "Ga", "Ga", "Ga", "Ga", "As", "As", "As", "As", "As", "In", "As", "In", "As", "In", "As", "In", "Ga", "As", "Ga", "As", "Ga", "As", "Ga", "As", "As", "In", "As", "In", "As", "In", "As", "In", "Ga", "As", "Ga", "As", "Ga", "As", "Ga", "As", "As", "In", "As", "In", "As", "In", "As", "In", "Ga", "As", "Ga", "As", "Ga", "As", "Ga", "As", "As", "As", "As", "As", "In", "In", "In", "In", "Ga", "Ga", "As", "Ga", "Ga", "As", "As", "As", "As", "As", "As", "In", "As", "In", "In", "In", "Sn", "Sn", "Sn", "Sn", "Sn", "Sn", "Sn", "Sn", "Sn", "Ir", "Ir", "Ir", "Ir", "Ir", "Sn", "Sn", "Sn", "Sn", "Sn", "Sn", "Sn", "Sn", "Sn", "Sn", "Ir", "Ir", "Ir", "Ir", "Ir", "Sn", "Sn", "Sn", "Sn", "Sn", "Sn", "Sn", "Sn", "Sn", "Sn"], "cartesian_positions_angstrom": [[-7.961, -2.984, -18.095], [-7.914, -7.724, -17.964], [-3.688, -5.432, -18.005], [-3.78, -0.733, -17.931], [-3.819, -10.19, -17.847], [-6.554, -0.79, -17.455], [-10.704, -7.864, -17.38], [-6.328, -5.521, -17.37], [-2.337, -2.962, -17.153], [-6.444, -9.855, -16.78], [-8.635, -6.624, -15.548], [-7.781, -3.786, -15.592], [-8.554, -11.706, -15.452], [-3.141, -5.593, -15.374], [-11.512, -10.849, -15.268], [-6.163, -9.184, -13.813], [-2.007, -3.024, -13.905], [-8.353, -1.026, -13.556], [-4.228, -7.287, -13.53], [-4.088, -1.449, -13.368], [-6.344, -2.755, -13.402], [-10.516, -8.969, -13.33], [-8.253, -7.645, -13.206], [-2.045, -4.519, -11.62], [-4.146, -5.902, -11.478], [-6.204, -10.467, -11.468], [-6.249, -4.549, -11.474], [-8.32, -5.92, -11.39], [-4.1, -0.023, -11.329], [-8.329, -0.012, -11.322], [-10.374, -10.567, -11.289], [-4.141, -7.241, -9.374], [-8.32, -1.41, -9.309], [-8.314, -7.256, -9.312], [-4.126, -1.406, -9.302], [-2.066, -3.025, -9.427], [-6.227, -8.834, -9.402], [-6.226, -2.976, -9.358], [-10.383, -8.858, -9.305], [-4.149, -5.919, -7.266], [-8.32, 0.001, -7.26], [-4.136, 0.004, -7.256], [-8.307, -5.904, -7.242], [-6.226, -10.447, -7.308], [-2.076, -4.553, -7.29], [-6.225, -4.558, -7.269], [-10.384, -10.487, -7.257], [-8.308, -7.283, -5.193], [-10.385, -8.88, -5.193], [-4.154, -7.283, -5.193], [-6.231, -8.88, -5.193], [-4.154, -1.363, -5.193], [-6.231, -2.96, -5.193], [-8.308, -1.363, -5.193], [-2.077, -2.96, -5.193], [-8.308, -5.92, -3.116], [-10.385, -10.478, -3.116], [-4.154, -5.92, -3.116], [-6.231, -10.478, -3.116], [-4.154, 0.0, -3.116], [-6.231, -4.557, -3.116], [-8.308, 0.0, -3.116], [-2.077, -4.557, -3.116], [-8.308, -7.283, -1.038], [-10.385, -8.88, -1.038], [-4.154, -7.283, -1.038], [-6.231, -8.88, -1.038], [-4.154, -1.363, -1.038], [-6.231, -2.96, -1.038], [-8.308, -1.363, -1.038], [-2.077, -2.96, -1.038], [-8.308, -5.92, 1.038], [-10.385, -10.478, 1.038], [-4.154, -5.92, 1.038], [-6.231, -10.478, 1.038], [-4.154, 0.0, 1.038], [-6.231, -4.557, 1.038], [-8.308, 0.0, 1.038], [-2.077, -4.557, 1.038], [-8.308, -7.283, 3.116], [-10.385, -8.88, 3.116], [-4.154, -7.283, 3.116], [-6.231, -8.88, 3.116], [-4.154, -1.363, 3.116], [-6.231, -2.96, 3.116], [-8.308, -1.363, 3.116], [-2.077, -2.96, 3.116], [-8.308, -5.92, 5.193], [-10.385, -10.478, 5.193], [-4.154, -5.92, 5.193], [-6.231, -10.478, 5.193], [-4.154, 0.0, 5.193], [-6.231, -4.557, 5.193], [-8.308, 0.0, 5.193], [-2.077, -4.557, 5.193], [-4.179, -1.426, 7.205], [-8.306, -1.424, 7.222], [-8.314, -7.27, 7.262], [-4.148, -7.24, 7.282], [-6.217, -8.839, 7.24], [-10.399, -8.879, 7.309], [-6.252, -3.028, 7.324], [-2.086, -3.008, 7.324], [-4.159, 0.003, 9.184], [-8.251, -0.099, 9.277], [-6.191, -10.578, 9.191], [-8.322, -5.915, 9.338], [-4.184, -5.888, 9.371], [-10.399, -10.487, 9.401], [-2.079, -4.541, 9.485], [-6.268, -4.493, 9.525], [-4.074, -1.337, 11.229], [-8.41, -7.56, 11.214], [-4.233, -7.29, 11.398], [-6.259, -9.065, 11.296], [-8.278, -1.249, 11.477], [-10.502, -9.124, 11.732], [-2.024, -2.951, 11.634], [-6.149, -2.881, 11.749], [-4.545, -10.782, 12.965], [-7.791, -11.46, 13.182], [-5.235, -5.506, 13.148], [-8.049, -6.389, 13.526], [-1.746, -4.362, 14.163], [-9.794, -9.737, 14.78], [-5.662, -2.774, 14.814], [-5.318, -7.736, 15.262], [-1.399, -0.685, 15.095], [-4.102, -5.175, 15.561], [-4.175, -10.188, 15.581], [-4.142, -0.573, 15.684], [-8.043, -7.756, 15.8], [-8.318, -2.838, 15.777], [-6.93, -10.131, 16.525], [-10.63, -7.065, 16.426], [-7.001, -5.175, 16.46], [-2.882, -2.907, 16.577], [-6.826, -0.476, 16.512], [-8.298, -2.761, 18.433], [-4.142, -0.448, 18.442], [-4.073, -9.858, 18.256], [-8.2, -7.576, 18.487], [-4.224, -5.2, 18.333], [-6.915, -5.147, 19.167], [-2.754, -2.761, 19.238], [-6.885, -0.415, 19.22], [-6.862, -9.949, 19.198], [-11.016, -7.487, 19.091], [-1.299, -0.409, 20.085], [-9.71, -9.879, 20.005], [-5.456, -7.595, 19.989], [-9.703, -5.128, 19.931], [-5.52, -2.823, 20.018], [-6.869, -5.197, 21.834], [-2.912, -2.663, 21.942], [-6.764, -0.43, 21.915], [-6.978, -10.0, 21.852], [-11.077, -7.446, 21.818]]}, "structure_relaxed_in_r2scan": {"lattice_angstrom": [[-8.308, 0.0, 0.0], [-4.154, -11.84, 0.0], [-1.834, -2.066, 40.673]], "species": ["Ir", "Ir", "Ir", "Ir", "Ir", "Sn", "Sn", "Sn", "Sn", "Sn", "Sn", "Sn", "Sn", "Sn", "Sn", "In", "In", "As", "As", "As", "In", "In", "As", "As", "Ga", "As", "As", "Ga", "Ga", "Ga", "As", "As", "As", "As", "As", "In", "In", "In", "In", "Ga", "Ga", "Ga", "Ga", "As", "As", "As", "As", "As", "In", "As", "In", "As", "In", "As", "In", "Ga", "As", "Ga", "As", "Ga", "As", "Ga", "As", "As", "In", "As", "In", "As", "In", "As", "In", "Ga", "As", "Ga", "As", "Ga", "As", "Ga", "As", "As", "In", "As", "In", "As", "In", "As", "In", "Ga", "As", "Ga", "As", "Ga", "As", "Ga", "As", "As", "As", "As", "As", "In", "In", "In", "In", "Ga", "Ga", "As", "Ga", "Ga", "As", "As", "As", "As", "As", "As", "In", "As", "In", "In", "In", "Sn", "Sn", "Sn", "Sn", "Sn", "Sn", "Sn", "Sn", "Sn", "Ir", "Ir", "Ir", "Ir", "Ir", "Sn", "Sn", "Sn", "Sn", "Sn", "Sn", "Sn", "Sn", "Sn", "Sn", "Ir", "Ir", "Ir", "Ir", "Ir", "Sn", "Sn", "Sn", "Sn", "Sn", "Sn", "Sn", "Sn", "Sn", "Sn"], "cartesian_positions_angstrom": [[-7.968, -2.989, -18.093], [-7.862, -7.757, -17.945], [-3.628, -5.403, -18.028], [-3.722, -0.724, -17.896], [-3.8, -10.206, -17.877], [-6.539, -0.801, -17.435], [-10.666, -7.898, -17.346], [-6.244, -5.548, -17.331], [-2.306, -2.96, -17.161], [-6.422, -9.934, -16.849], [-8.6, -6.626, -15.551], [-7.768, -3.823, -15.59], [-8.57, -11.709, -15.418], [-3.165, -5.626, -15.393], [-11.496, -10.8, -15.262], [-6.21, -9.242, -13.857], [-1.977, -3.019, -13.921], [-8.361, -1.002, -13.555], [-4.299, -7.278, -13.541], [-4.075, -1.477, -13.35], [-6.362, -2.742, -13.396], [-10.558, -8.911, -13.297], [-8.261, -7.659, -13.193], [-2.053, -4.521, -11.63], [-4.159, -5.896, -11.48], [-6.226, -10.456, -11.462], [-6.266, -4.539, -11.47], [-8.328, -5.922, -11.395], [-4.111, -0.019, -11.332], [-8.354, -0.007, -11.326], [-10.393, -10.562, -11.293], [-4.146, -7.237, -9.376], [-8.331, -1.403, -9.306], [-8.321, -7.245, -9.306], [-4.137, -1.402, -9.3], [-2.075, -3.019, -9.437], [-6.239, -8.823, -9.407], [-6.238, -2.972, -9.356], [-10.383, -8.855, -9.315], [-4.152, -5.918, -7.269], [-8.325, -0.0, -7.264], [-4.14, 0.005, -7.259], [-8.312, -5.899, -7.242], [-6.229, -10.445, -7.312], [-2.082, -4.549, -7.295], [-6.228, -4.556, -7.268], [-10.389, -10.485, -7.261], [-8.308, -7.283, -5.193], [-10.385, -8.88, -5.193], [-4.154, -7.283, -5.193], [-6.231, -8.88, -5.193], [-4.154, -1.363, -5.193], [-6.231, -2.96, -5.193], [-8.308, -1.363, -5.193], [-2.077, -2.96, -5.193], [-8.308, -5.92, -3.116], [-10.385, -10.478, -3.116], [-4.154, -5.92, -3.116], [-6.231, -10.478, -3.116], [-4.154, 0.0, -3.116], [-6.231, -4.557, -3.116], [-8.308, 0.0, -3.116], [-2.077, -4.557, -3.116], [-8.308, -7.283, -1.038], [-10.385, -8.88, -1.038], [-4.154, -7.283, -1.038], [-6.231, -8.88, -1.038], [-4.154, -1.363, -1.038], [-6.231, -2.96, -1.038], [-8.308, -1.363, -1.038], [-2.077, -2.96, -1.038], [-8.308, -5.92, 1.038], [-10.385, -10.478, 1.038], [-4.154, -5.92, 1.038], [-6.231, -10.478, 1.038], [-4.154, 0.0, 1.038], [-6.231, -4.557, 1.038], [-8.308, 0.0, 1.038], [-2.077, -4.557, 1.038], [-8.308, -7.283, 3.116], [-10.385, -8.88, 3.116], [-4.154, -7.283, 3.116], [-6.231, -8.88, 3.116], [-4.154, -1.363, 3.116], [-6.231, -2.96, 3.116], [-8.308, -1.363, 3.116], [-2.077, -2.96, 3.116], [-8.308, -5.92, 5.193], [-10.385, -10.478, 5.193], [-4.154, -5.92, 5.193], [-6.231, -10.478, 5.193], [-4.154, 0.0, 5.193], [-6.231, -4.557, 5.193], [-8.308, 0.0, 5.193], [-2.077, -4.557, 5.193], [-4.173, -1.427, 7.202], [-8.305, -1.424, 7.221], [-8.309, -7.27, 7.262], [-4.145, -7.24, 7.28], [-6.214, -8.846, 7.253], [-10.391, -8.877, 7.313], [-6.246, -3.024, 7.325], [-2.08, -3.009, 7.328], [-4.158, -0.012, 9.196], [-8.254, -0.1, 9.282], [-6.191, -10.582, 9.208], [-8.32, -5.921, 9.346], [-4.18, -5.888, 9.372], [-10.392, -10.494, 9.392], [-2.072, -4.535, 9.489], [-6.269, -4.492, 9.524], [-4.081, -1.372, 11.237], [-8.393, -7.569, 11.225], [-4.204, -7.304, 11.403], [-6.24, -9.065, 11.322], [-8.273, -1.243, 11.48], [-10.454, -9.153, 11.73], [-2.014, -2.962, 11.668], [-6.17, -2.89, 11.763], [-4.471, -10.737, 12.984], [-7.839, -11.445, 13.172], [-5.22, -5.502, 13.144], [-8.044, -6.363, 13.547], [-1.749, -4.376, 14.181], [-9.809, -9.8, 14.868], [-5.66, -2.782, 14.834], [-5.339, -7.754, 15.243], [-1.416, -0.701, 15.048], [-4.14, -5.16, 15.584], [-4.198, -10.212, 15.622], [-4.185, -0.547, 15.673], [-8.042, -7.807, 15.779], [-8.309, -2.823, 15.772], [-6.917, -10.147, 16.523], [-10.657, -7.1, 16.413], [-6.973, -5.188, 16.441], [-2.923, -2.895, 16.565], [-6.857, -0.503, 16.524], [-8.296, -2.77, 18.415], [-4.133, -0.412, 18.434], [-4.044, -9.868, 18.27], [-8.192, -7.537, 18.46], [-4.222, -5.189, 18.337], [-6.944, -5.117, 19.156], [-2.743, -2.744, 19.203], [-6.882, -0.389, 19.216], [-6.862, -9.913, 19.2], [-11.018, -7.508, 19.071], [-1.3, -0.421, 20.044], [-9.695, -9.865, 20.004], [-5.433, -7.602, 19.962], [-9.729, -5.127, 19.927], [-5.531, -2.799, 20.015], [-6.841, -5.17, 21.808], [-2.888, -2.681, 21.892], [-6.782, -0.413, 21.899], [-6.967, -9.988, 21.843], [-11.043, -7.456, 21.802]]}}], "notes_on_the_results": {"notes": ["at electron barriers under 0.17 eV the Fermi level is inside r²SCAN's own conduction band, whose electrons may hold the barrier up", "the search could add or remove atoms at the chemical potentials given, as if from a reservoir, and the interface energy includes what that gained; had the two crystals been their only source, with pure elements left over or the alloy's proportions shifted, the same cells would give 0.99 J/m², or less if those elements reacted in turn", "the calculated gap is 0.2 to 0.4 eV narrower than the measured one"]}, "run_times": ["structure search with the learned potential PET-MAD (158 atoms): 677 s on 16 vCPUs (AMD EPYC).", "r²SCAN relaxation in our DFT code (158 atoms): 278 s on 16 vCPUs (Intel Xeon).", "r²SCAN single point in our DFT code (158 atoms): 560 s on 60 vCPUs (Intel Xeon)."]}